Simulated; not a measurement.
{"formula": "Ce2PuZrN4", "space_group": "P2/m", "property": "relaxed structure and formation energy", "method": {"name": "r²SCAN", "program": "dft", "known_error": "On compounds of Pa to Cm in our tests, with or without rVV10, it missed over 50 measured formation enthalpies by 0.07 to 0.08 eV per atom and 147 volumes by 2.2% on average."}, "notes": ["A learned potential took the relaxation's first steps, and DFT finished it. No distortion of lower symmetry was looked for, except any that an order of spins or orbitals brings, so the crystal may be unstable against one.", "The values with spin–orbit coupling rest on a further run, with no atom moved and the spins started along c. All the others leave it out. With Pa to Cm we haven't tested the coupling's effect on the formation energy against measurement, and it can differ much between functionals and between programs.", "The hull is built from a list of measured and predicted phases of these elements, in the same method. Most of those were relaxed by a learned potential and then loosely by DFT, which in a few left the potential's cell as it was.", "In our tests the cohesive energies of 22 transition metals missed by 0.4 eV per atom on average, and a compound carries its elements' errors in proportion.", "In our tests the cohesive energies of Th to Cm missed by up to 1 eV per atom.", "The density takes Pu's mass number as 244.", "The states at the Fermi level are averaged over about 0.1 eV.", "A label such as Ce1 counts that element's sites, in the structure's order.", "Our list of phases has no other structure of this formula, so none was compared.", "r²SCAN leaves the 4f electron of trivalent Ce at the Fermi level, which can make an insulator a metal. A partly filled 4f shell has several states in r²SCAN, and a calculation can end in one that is up to 0.1 eV per atom above the lowest.", "A partly filled 5f shell has several states in r²SCAN, and a calculation can end in one that is up to 0.1 eV per atom above the lowest, with another gap and another ranking of the magnetic orders. In our tests, r²SCAN's volumes for metals with moments on plutonium ran from 6% too small to 10% too large.", "The moments on plutonium are the spins alone, without the orbital moment, which opposes the spin and is usually as large or larger. The real moments on plutonium, and their order, may be quite different, and in many such metals they vanish. With five 5f electrons plutonium's real moment is about 1 μB at most, and with six it is zero, so a larger spin here doesn't mean a larger real moment.", "Plutonium has no stable isotope, so this crystal is radioactive.", "DFT can miss strong correlation in the 5f bands of plutonium, so the real states at the Fermi level may be quite different.", "r²SCAN can give a metal moments that are too large, or that the real one lacks, and can choose the wrong order.", "The moment on Ce is the spin alone, without the orbital moment, which opposes the spin and is usually larger."], "caution": "Some of these results are doubtful; see the notes after them.", "structure": {"cell": {"a": 6.019, "b": 3.432, "c": 6.034, "beta": 108.76}, "sites": [["Ce", "1a", 0, 0, 0], ["Ce", "1e", 0.5, 0.5, 0], ["Pu", "1f", 0, 0.5, 0.5], ["Zr", "1g", 0.5, 0, 0.5], ["N", "2m", 0.2641, 0, 0.7312], ["N", "2n", 0.2747, 0.5, 0.2771]], "relaxed_in": "r²SCAN", "before_relaxation": {"source": "a calculated one from the Alexandria database", "space_group": "P2/m", "cell": {"a": 5.964, "b": 3.444, "c": 6.036, "beta": 109.09}, "sites": [["Ce", "1a", 0, 0, 0], ["Ce", "1e", 0.5, 0.5, 0], ["Pu", "1f", 0, 0.5, 0.5], ["Zr", "1g", 0.5, 0, 0.5], ["N", "2m", 0.2527, 0, 0.7293], ["N", "2n", 0.2651, 0.5, 0.2723]]}}, "values": {"formation_energy_eV_per_atom": -1.743, "energy_above_hull_meV_per_atom": 29, "cohesive_energy_eV_per_atom": 6.25, "band_gap_eV": 0.0, "states_at_fermi_level_per_eV_per_atom": 0.59, "unenhanced_sommerfeld_coefficient_mJ_per_K2_per_mol_of_atoms": 1.39, "density_g_per_cm3": 9.45, "volume_Å3_per_atom": 14.75, "magnetic_order": "antiferromagnetic", "kind_of_order_is_decided_in_this_method": true, "net_moment_μB_per_formula_unit": 0.0, "formation_energy_with_spin_orbit_eV_per_atom": -1.754, "band_gap_with_spin_orbit_eV": 0.0, "states_at_fermi_level_with_spin_orbit_per_eV_per_atom": 0.65, "dimensions_of_bonding": 3, "is_polar": false, "nearest_neighbours_Å": {"Zr–N": 2.29, "Pu–N": 2.44, "Ce–N": 2.47}, "neighbours": {"Ce1": "6 N (4 at 2.59 and 2 at 2.61 Å), 6 Ce (2 at 3.43 and 4 at 3.46 Å), 4 Pu at 3.47 Å and 2 Zr at 3.51 Å [CeN₆ octahedron, angles 83 to 97°]", "Ce2": "6 N at 2.47 Å, 6 Ce (2 at 3.43 and 4 at 3.46 Å), 4 Zr at 3.47 Å and 2 Pu at 3.51 Å [CeN₆ octahedron, angles 83 to 97°]", "Pu": "6 N (2 at 2.44 and 4 at 2.45 Å), 2 Pu at 3.43 Å, 4 Zr at 3.46 Å and 6 Ce (4 at 3.47 and 2 at 3.51 Å) [PuN₆ octahedron, angles 83 to 97°]", "Zr": "6 N (2 at 2.29 and 4 at 2.33 Å), 2 Zr at 3.43 Å, 4 Pu at 3.46 Å and 6 Ce (4 at 3.47 and 2 at 3.51 Å) [ZrN₆ octahedron, angles 85 to 95°]", "N1": "1 Zr at 2.29 Å, 2 Pu at 2.45 Å and 3 Ce (2 at 2.47 and 1 at 2.61 Å)", "N2": "2 Zr at 2.33 Å, 1 Pu at 2.44 Å and 3 Ce (1 at 2.47 and 2 at 2.59 Å)"}, "lowest_mixture_of_other_formulas": [{"formula": "CeN", "space_group": "Fm-3m", "share_of_atoms": 0.5, "formation_energy_eV_per_atom": -1.7, "structure_is_from": "the Materials Project"}, {"formula": "PuZrN2", "space_group": "R-3m", "share_of_atoms": 0.5, "formation_energy_eV_per_atom": -1.845, "structure_is_by_analogy": true}], "energy_above_that_mixture_meV_per_atom": 29}, "notes_on_the_results": {"notes": ["Through its 6 N, Ce1 shares edges with 6 Ce, 4 Pu and 2 Zr, and corners with 6 Zr. Through its 6 N, Ce2 shares edges with 6 Ce, 2 Pu and 4 Zr, and corners with 6 Pu. Through its 6 N, Pu shares edges with 6 Ce, 2 Pu and 4 Zr, and corners with 6 Ce. Through its 6 N, Zr shares edges with 6 Ce, 4 Pu and 2 Zr, and corners with 6 Ce.", "The formation energy is relative to fcc Ce, distorted δ-Pu (not its usual form, antiferromagnetic in r²SCAN, unlike the real metal), ω-Zr (lower in r²SCAN than its usual form) and N₂ molecules.", "In its magnetic order, a distortion shifts atoms by up to 0.01 Å, which is averaged out in the structure that is given."]}, "run_times": {"relaxation_and_ground_state": ["The learned potential PET-OMat, first guess at the structure, which DFT may not use (8 atoms): 10 s on 4 vCPUs (Intel Xeon).", "r²SCAN single point, 9 runs (8 atoms, spin-polarised): from 68 s (80 k-points) to 2.8 min (250 k-points, light settings) on 4 vCPUs (Intel Xeon), summing to 15 min.", "r²SCAN single point, 13 runs (spin-polarised): from 40 s to 3.5 min (both of those: 16 atoms, 120 k-points, light settings) on 16 vCPUs, summing to 20 min.", "r²SCAN relaxation, 3 runs (spin-polarised, 8 steps): from 2.1 min (8 atoms, 336 k-points) to 17 min (16 atoms, 168 k-points) on 16 vCPUs, summing to 22 min.", "r²SCAN single point with band energies (16 atoms, 336 k-points, bands at 270 k-points, spin-polarised): 3.8 min on 16 vCPUs (Intel Xeon).", "r²SCAN single point with density of states (16 atoms, 72 k-points, 576-point k-mesh for the density of states, spin-polarised): 32 s on 16 vCPUs (AMD EPYC).", "r²SCAN+SOC single point with density of states (16 atoms, 72 k-points, 576-point k-mesh for the density of states): 10 min on 16 vCPUs (Intel Xeon).", "Together these used 16 vCPU-hours."]}}